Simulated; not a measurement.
{"formula": "Rb4KPd3F12", "space_group": "Im-3m", "property": "magnetic ground state among collinear orders", "method": {"name": "r²SCAN", "program": "dft", "known_error": "On oxides and halides that come out as metals without a U in our tests, it told rightly whether a magnet has a net moment or is an antiferromagnet in 25 of 44, and gave moments to 32 of 38 that have no magnetic order. Its competing phases and elements may have used any of our builds. Put on one zero, their energies agreed within 0.13 meV per atom in nine of ten, but about one magnetic run in fifty ended in another state."}, "notes": ["The moments are spins alone, and a site's is that within a sphere whose radius is about 0.4 of its atom's shortest bond.", "Without a U, r²SCAN can turn an insulating oxide or halide with moments into a metal.", "r²SCAN can give a metal moments that are too large, or that the real one lacks, and can choose the wrong order."], "caution": "Some of these results are doubtful; see the notes after them.", "structure": {"cell": {"a": 8.754}, "sites": [["Rb", "8c", 0.25, 0.25, 0.25], ["K", "2a", 0, 0, 0], ["Pd", "6b", 0, 0.5, 0.5], ["F", "12d", 0.25, 0, 0.5], ["F", "12e", 0.2732, 0, 0]], "relaxed_in": "r²SCAN", "starting_structure": "a calculated one from the Alexandria database"}, "values": {"magnetic_order": "antiferromagnetic", "kind_of_order_is_decided_in_this_method": true, "net_moment_μB_per_formula_unit": 0.0, "site_moments_μB": {"Pd": [0.79, -0.79]}, "list_of_orders": [{"order": "the ground state's order (spins opposed in all of the Pd–Pd pairs at 4.37 Å)", "energy_meV_per_magnetic_atom": -50}, {"order": "spins opposed in 2/3 of the Pd–Pd pairs at 4.37 Å (0.4 to 0.8 μB on Pd)", "energy_meV_per_magnetic_atom": -33}, {"order": "parallel spins (0.2 μB on Pd)", "energy_meV_per_magnetic_atom": 0}]}, "ground_state": {"method": "r²SCAN", "program": "dft", "energy_above_hull_meV_per_atom": 35}, "notes_on_the_results": {"notes": ["By their coarse meshes of k-points, the list's energies can be several meV off.", "Spins are opposed in all of the Pd–Pd pairs at 4.38 Å and in none at 6.19 Å. The spins form alternating (111) layers, 2.5 Å apart. The pairs that F bridges at over 140° are Pd–F–Pd at 4.38 Å (180°), all opposed.", "This is the lowest state found from six collinear starts. The list's distances and energies, per Pd, are from rougher runs with fewer k-points, on the structure relaxed from parallel spins. With the two compared states relaxed and with the full k-points, this state lies 5.6 meV per Pd below the state whose large Pd spins are parallel.", "The list's differences are far larger than the final runs', so its states probably have other fillings of the orbitals, and those differences aren't couplings of the spins.", "The ground state's Fermi level lies about 0.5 eV above a gap of about 0.4 eV, with 4 electrons between them for every 40 atoms, and about 0.3 eV below a gap of about 0.6 eV, with 2 holes between them for every 40 atoms."]}}